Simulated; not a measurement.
{"formula": "BaYAuTe3", "space_group": "Cmcm", "property": "dielectric response", "method": {"name": "r²SCAN perturbation theory for the field, and r²SCAN+rVV10 finite displacements for the vibrations, at 0 K", "program": "dft", "known_error": "In our tests against measurements, in r²SCAN, electronic permittivities over 5, in transition metals' compounds, were typically 16% too high (12 crystals)."}, "notes": ["In our tests on crystals that have gaps under 1.5 eV and no Pb or Bi, the electronic permittivity was up to 40% off.", "The indices and the reflectance, at normal incidence, hold well below the gap and above the vibrations, and the polarisability is by Clausius and Mossotti's relation. A single permittivity is a mean over directions, and the single index and the reflectance follow from the mean electronic permittivity. The principal indices are listed lowest first, and the birefringence is their spread.", "Tensors have x along a and y in the plane of a and b, and a Born tensor is that of the atom at its site's listed position, with a row for each direction of the field. An element's sites are numbered in the structure's order.", "The listed frequencies are harmonic, at Γ and transverse, with each degenerate set given once, and a negative one is imaginary. Stability away from Γ wasn't calculated.", "The values leave out spin–orbit coupling.", "The remaining notes are on the crystal's structure and ground state.", "Without spin–orbit coupling, a narrow gap in r²SCAN+rVV10 of a compound of Sb, Te, Hg or Tl can be too wide as well as too narrow.", "With spin–orbit coupling a gap in r²SCAN+rVV10 is usually too narrow, so it needn't be nearer the real one than the gap without."], "caution": "Some of these results are doubtful; see the notes after them.", "values": {"static_permittivity": null, "electronic_permittivity": 8.84, "ionic_permittivity": null, "refractive_index": 2.97, "principal_refractive_indices": [2.834, 3.037, 3.044], "birefringence": 0.21, "reflectance_below_the_gap": 0.247, "electronic_polarisability_Å3_per_formula_unit": 32.7, "static_permittivity_tensor": null, "electronic_permittivity_tensor": [[9.22, 0, 0], [0, 8.03, 0], [0, 0, 9.27]], "born_charges_e": [{"site": "Ba", "mean": 3.08, "tensor": [[2.7, 0, 0], [0, 3.72, 0], [0, 0, 2.81]]}, {"site": "Y", "mean": 3.8, "tensor": [[4.42, 0, 0], [0, 2.32, 0.43], [0, 0.34, 4.66]]}, {"site": "Au", "mean": 0.75, "tensor": [[0.87, 0, 0], [0, 0.65, 0], [0, 0, 0.71]]}, {"site": "Te1", "mean": -2.63, "tensor": [[-2.38, 0, 0], [0, -2.25, 0], [0, 0, -3.25]]}, {"site": "Te2", "mean": -2.5, "tensor": [[-2.81, 0, 0], [0, -2.22, 0.19], [0, 0.21, -2.47]]}], "infrared_active_frequencies_cm-1": [-13, 32, 36, 56, 81, 84, 85, 103, 114, 117, 121, 129, 142, 157, 159, 166], "permittivity_that_each_adds": null, "other_optical_frequencies_cm-1": [16, 40, 42, 42, 61, 61, 67, 92, 101, 107, 112, 114, 115, 118, 125, 132, 137], "highest_polar_longitudinal_frequency_cm-1": 180}, "structure": {"cell": {"a": 4.456, "b": 14.927, "c": 11.406}, "sites": [["Ba", "4c", 0, 0.2424, 0.25], ["Y", "4a", 0, 0, 0], ["Au", "4c", 0, 0.5359, 0.25], ["Te", "4c", 0, 0.9213, 0.25], ["Te", "8f", 0, 0.3597, 0.5506]], "relaxed_in": "r²SCAN+rVV10", "starting_structure": "a calculated one from the Alexandria database"}, "ground_state": {"method": "r²SCAN+rVV10", "program": "dft", "energy_above_hull_meV_per_atom": 0, "magnetic_order": "none"}, "notes_on_the_results": {"notes": ["The least direct gap is only 1.12 eV in r²SCAN+rVV10, whose gaps are usually too narrow, so the electronic permittivity and the figures that grow with it may be too large. In our tests r²SCAN's ε∞ was 7% above measurement in GaAs, but 29% in Cu₂O, whose band edge has d states.", "The static permittivity is too unsure to count as a result. A polar vibration, at 13i cm⁻¹, is too near zero to tell whether the crystal would distort, since for such a vibration a real frequency under 20 cm⁻¹ can't be told from an imaginary one. From the electrons and the real vibrations alone, the static permittivity would be 17.2 along a, 14.8 along b and 20.8 along c, with a mean of 17.6.", "The lowest optical vibration's kinetic energy is 59% Au, 28% Te and 12% Y, and the highest one's 77% Y and 21% Te.", "By site, the lowest vibration's kinetic energy is 59% Au, 25% Te2 and 12% Y.", "The structure's symmetry forbids piezoelectricity."]}, "run_times": {"this_property": ["r²SCAN+rVV10 finite-difference Γ-point phonons with their ground state, 2 runs (12 atoms): 2.2 min (81 k-points) and 6.5 min (288 k-points) on 16 vCPUs (Intel Xeon).", "r²SCAN DFPT permittivity and Born charges with their ground state (12 atoms, 81 k-points, further k-points of its own for the field's response): 64 s on 16 vCPUs (AMD EPYC).", "Together these used 2.6 vCPU-hours."]}}